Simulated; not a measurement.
{"formula": "Co3CuAl4", "space_group": "P4/mmm", "property": "orbital make-up of the electronic states", "method": {"name": "r²SCAN, with Löwdin's projections of the states", "program": "our DFT code", "known_error": "In our tests on 61 crystals, our DFT code and VASP agreed within 0.05 eV on a centre and 1 point on a share nine times in ten, but another choice of orbitals often changes a share by 10 to 60% of itself, and typically moves a centre by 0.1 eV, or by 0.3 for an early metal's d and 0.7 for a metal's p."}, "notes": ["Our DFT code projects the states on free atoms' orbitals, made orthogonal by Löwdin's method, and our own script averages over energy, so counts and shares are approximate.", "A shell's centre is the mean energy of the middle 80% of its filled states, over all its element's atoms, and its marks are the means around their 10% and 90% points. Its count includes its share of the bonds, so a formally empty shell has one too.", "Energies are from the Fermi level, and states are counted down to −12 eV, or −17 for Al 3p. A shell may have gaps between its marks, so its centre is a mean and needn't be a level. Weight in a distant band can pull a mark far out, and the centre too.", "Densities of states are of both spins, and are converged to about 5%, except beside narrow peaks and in dips. Those at the Fermi level are averaged over about 0.1 eV, so beside a steep edge they take in its tail.", "The rest of the states lies in shells that aren't named, such as most elements' outer s, or in no orbital, as between the atoms. Most metals' empty p shells aren't projected on, so their neighbours' counts and shares take in part of that weight.", "The remaining notes are on the crystal's structure and ground state.", "r²SCAN puts the magnetic metals Cr, Fe and Co too low in energy beside many of their compounds, so one that has been made can seem unstable, most of all where that element is among its competing phases.", "r²SCAN can give a metal moments that are too large, or that the real one lacks, and can choose the wrong order."], "caution": "The crystal's structure or ground state is in some doubt; see the notes after the results.", "structure": {"cell": {"a": 2.841, "c": 11.66}, "sites": [["Co", "1a", 0, 0, 0], ["Co", "2g", 0, 0, 0.2448], ["Cu", "1b", 0, 0, 0.5], ["Al", "2h", 0.5, 0.5, 0.1215], ["Al", "2h", 0.5, 0.5, 0.3637]], "relaxed_in": "r²SCAN", "starting_structure": "a calculated one from the Alexandria database"}, "values": {"filled_shells": {"Co 3d": {"electrons_per_atom": 8.1, "centre_eV": -1.99, "lower_mark_eV": -3.9, "upper_mark_eV": -0.9}, "Cu 3d": {"electrons_per_atom": 9.7, "centre_eV": -4.12, "lower_mark_eV": -5.3, "upper_mark_eV": -2.9}, "Al 3p": {"electrons_per_atom": 2.4, "centre_eV": -4.44, "lower_mark_eV": -8.4, "upper_mark_eV": -1.3}}, "states_at_the_fermi_level_per_eV_per_atom": 0.23, "mean_states_per_eV_per_atom_in_ranges_from_the_fermi_level": {"−1.5 to 0 eV": 0.88, "−0.3 to 0 eV": 0.27, "0 to 0.3 eV": 0.24, "0 to 1.5 eV": 0.36}, "shares_at_the_fermi_level_percent": {"Co 3d": 55, "Al 3p": 26, "Cu 3d": 3, "the rest": 15}, "states_at_the_fermi_level_per_eV_per_atom_of_its_element": {"Co 3d": 0.34, "Cu 3d": 0.057, "Al 3p": 0.12}}, "ground_state": {"method": "r²SCAN", "program": "our DFT code", "energy_above_hull_meV_per_atom": 5, "magnetic_order": "antiferromagnetic"}, "notes_on_the_results": {"notes": ["Within 1.5 eV of the Fermi level the density of states, per eV and atom and averaged over about 0.1 eV, is highest (1.79) at −1.25 eV. It stays above half of that from −2.28 to −0.88 eV, which reaches beyond those 1.5 eV. Within 1.5 eV of the Fermi level it is lowest (0.23) at the Fermi level.", "The remaining notes are on the crystal's structure and ground state.", "In its magnetic order, a distortion strains the crystal by up to 1.0%, which is averaged out in the structure that is given."]}, "run_times": {"this_property": ["Our DFT code, r²SCAN single point with density of states (16 atoms, 588 k-points, 3,312-point k-mesh for the density of states, spin-polarised): 2.5 min on 16 vCPUs (AMD EPYC)."]}}